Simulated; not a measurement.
{"formula": "LiEuGdTe3", "space_group": "C2/m", "property": "band gap", "method": {"name": "HSE06, without phonons or spin–orbit coupling", "program": "our DFT code", "known_error": "In our tests on three rock-salt chalcogenides of divalent europium, HSE06's gap was 1 to 1.5 eV narrower than the measured one, and we have no test on its other compounds."}, "notes": ["Whether the gap is direct is judged in the zone of the magnetic cell, which is twice as large as the crystal's primitive cell and folds its bands.", "With divalent europium this gap depends on the code: VASP's is usually about 0.3 eV narrower than our DFT code's.", "Spin–orbit coupling, which is left out, may narrow this gap.", "In our tests on 257 tellurides, it took 0.2 eV off the gap in the median, and up to 0.6.", "HSE06 with spin–orbit coupling isn't set up here for magnets.", "The remaining notes are on the crystal's structure and ground state.", "r²SCAN can make the volume of a compound of divalent Eu 5% too small."], "caution": "The crystal's structure or ground state is in some doubt; see the notes after the results.", "values": {"band_gap_eV": 1.12, "gap_type": "indirect", "least_direct_gap_eV": 1.23, "band_gap_with_spin_orbit_eV": null}, "structure": {"cell": {"a": 19.074, "b": 4.37, "c": 9.115, "beta": 104.02}, "sites": [["Li", "4i", 0.0116, 0, 0.7024], ["Eu", "4i", 0.3669, 0, 0.9324], ["Gd", "4i", 0.3334, 0, 0.4104], ["Te", "2a", 0, 0, 0], ["Te", "2d", 0, 0.5, 0.5], ["Te", "4i", 0.167, 0, 0.3498], ["Te", "4i", 0.1788, 0, 0.8313]], "relaxed_in": "r²SCAN+rVV10", "starting_structure": "a calculated one from the Open Quantum Materials Database"}, "ground_state": {"method": "r²SCAN+rVV10", "program": "our DFT code", "energy_above_hull_meV_per_atom": 26, "band_gap_eV": 0.0, "band_gap_with_spin_orbit_eV": 0.0, "magnetic_order": "antiferromagnetic", "kind_of_order_is_decided_in_this_method": false}, "notes_on_the_results": {"notes": ["The structure was relaxed as a metal's, since r²SCAN+rVV10 leaves it no gap.", "The remaining notes are on the crystal's structure and ground state.", "The magnetic order is undecided, since the lowest states are too close to rank with confidence.", "r²SCAN puts europium's filled 4f states too high, which often closes a gap. In that functional the crystal's electrons nearly fill whole bands, so the real one may well be a semiconductor.", "Spin–orbit coupling takes the ground state's density of states at the Fermi level from 0.19 to 0.00 per eV per atom.", "r²SCAN+rVV10 can choose the wrong magnetic order in a metal."]}, "run_times": {"this_property": ["Our DFT code, HSE06 single point with band energies (24 atoms, 12 k-points, bands at 7 k-points, spin-polarised): 48 s on 32 vCPUs (AMD EPYC)."]}}